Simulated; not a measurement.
{"formula": "Fe5NiIr6", "space_group": "Cmmm", "property": "magnetic ground state among collinear orders", "method": {"name": "r²SCAN", "program": "dft", "known_error": "On metals of V to Ni other than oxides and halides in our tests, it told rightly whether a magnet has a net moment or is an antiferromagnet in 82 of 96, made strong magnets' net moments 14% too large on average, and gave moments to 13 of 22 that have no magnetic order. Its competing phases and elements may have used any of our builds. Put on one zero, their energies agreed within 0.13 meV per atom in nine of ten, but about one magnetic run in fifty ended in another state."}, "notes": ["The moments are spins alone, and a site's is that within a sphere whose radius is about 0.4 of its atom's shortest bond.", "A label such as Fe1 counts that element's sites, in the structure's order.", "The values with spin–orbit coupling rest on a further run, with no atom moved and the spins started along c. All the others leave it out.", "r²SCAN puts the magnetic metals Cr, Fe and Co too low in energy beside many of their compounds, so one that has been made can seem unstable, most of all where that element is among its competing phases.", "Plain r²SCAN's moments in the antiferromagnetic metals that we tested were about right where the measured ones are large, but 1 to 2 μB too high where those are about 2 μB or less. Plain r²SCAN also gives moments, small or large, to many metals that have no magnetic order."], "caution": "Some of these results are doubtful; see the notes after them.", "values": {"magnetic_order": "antiferromagnetic", "kind_of_order_is_decided_in_this_method": true, "net_moment_μB_per_formula_unit": 0.0, "site_moments_μB": {"Fe1": [3.33, -3.33], "Fe2": [3.33, -3.33], "Fe3": [3.35, -3.35], "Ni": [1.01, -1.01], "Ir1": [0.08, -0.08], "Ir2": [0.03, -0.03]}, "with_spin_orbit": {"sizes_of_spin_moments_μB": {"Fe": 3.32, "Ni": 0.98}}, "without_it_on_the_same_k_points": {"sizes_of_spin_moments_μB": {"Fe": 3.34, "Ni": 1.01}}, "list_of_orders": [{"order": "the ground state's order (spins opposed in all of the Fe2–Fe2 pairs at 2.97 Å, all of the Fe2–Fe3 pairs at 2.99 Å and all of the Fe1–Fe2 pairs at 3.01 Å)", "energy_meV_per_magnetic_atom": -121}, {"order": "spins opposed in none of the Fe2–Fe2 pairs at 2.97 Å, all of the Fe2–Fe3 pairs at 2.99 Å and none of the Fe1–Fe2 pairs at 3.01 Å", "energy_meV_per_magnetic_atom": -79}, {"order": "spins opposed in half of the Fe2–Fe2 pairs at 2.97 Å, none of the Fe2–Fe3 pairs at 2.99 Å and half of the Fe1–Fe2 pairs at 3.01 Å", "energy_meV_per_magnetic_atom": -75}, {"order": "parallel spins on Fe1, Fe2 and Fe3 with Ni opposed", "energy_meV_per_magnetic_atom": 0}]}, "structure": {"cell": {"a": 4.214, "b": 12.645, "c": 5.953}, "sites": [["Fe", "2a", 0, 0, 0], ["Fe", "4i", 0, 0.3333, 0], ["Fe", "4j", 0, 0.3339, 0.5], ["Ni", "2d", 0, 0, 0.5], ["Ir", "4l", 0, 0.5, 0.2518], ["Ir", "8n", 0, 0.1664, 0.2508]], "relaxed_in": "r²SCAN", "starting_structure": "a calculated one from the Alexandria database"}, "ground_state": {"method": "r²SCAN", "program": "dft", "energy_above_hull_meV_per_atom": 22}, "notes_on_the_results": {"notes": ["By their coarse meshes of k-points, the list's energies can be several meV off.", "The crystal's relaxation moved far from the starting structure.", "Spins are opposed in all of the Fe3–Ni pairs at 2.97 Å and in all of the Fe1–Ni pairs at 2.98 Å. The spins form alternating (101) layers, 1.7 Å apart.", "This is the lowest state found from 37 collinear starts. The list's distances and energies, per Fe or Ni atom, are from rougher runs with fewer k-points, on the structure relaxed from parallel spins. With the two compared states relaxed and with the full k-points, this state lies 130 meV per Fe or Ni atom below the state whose large Fe spins are parallel. The list leaves out further states, from −42 up."]}}